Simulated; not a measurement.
{"fragment": "SiCl2SiCl3", "formula": "Si2Cl5", "face": "CoSi₂(110)", "about": "Part of a network of reactions for the thermal atomic layer deposition of CoSi2 on itself. The slab was cut from the crystal at rev-vdW-DF2's lattice (a = 5.349 Å), and is 7.6 Å thick, with its lowest 60% of atoms held and Co and Si outermost. In rev-vdW-DF2 its surface energy is 16% above that of the lowest face that was tried, (111), at chemical potentials midway between those of the film's equilibria with its two neighbouring solids. In rev-vdW-DF2's tests of this slab with Cl, CO and an adatom, a finer k-mesh than the energies' moved an energy of adsorption by up to 0.03 eV (1.8%), a wider cell (where the site was the same) by 0.02 eV (1.3%), and more held layers by 0.03 eV (1.8%), where the percentages are of those energies' mean size.", "method": "Plane-wave PAW DFT. rev-vdW-DF2 made the structures and vibrations, from starts that learned potentials proposed, and r²SCAN+rVV10, optB88-vdW and RPBE are single points on those structures. optB88-vdW is close kin to rev-vdW-DF2, so their agreement shows little, and RPBE has no dispersion, so it binds large fragments too weakly. A star marks what is adsorbed. Each fragment is alone in its cell on a clean face, where a film that grows is crowded and rough. Energies are electronic, with no zero-point energy unless they say so. The slab is Co30Si60, with its lowest 54 atoms held, in a cell of 1.21 nm² by 27.5 Å, with a dipole correction. Its k-mesh is 2×2 shifted for structures and 3×3 shifted for energies, which are extrapolated from a Gaussian smearing of 0.2 eV. Each energy had a search for lower electronic states. rev-vdW-DF2's also tested for a magnet, and the other methods have spin only where it found one. Free molecules and solids were relaxed in rev-vdW-DF2 too, in cells and meshes of their own, and each method has one cutoff for them and the slab. Atoms count as bonded within 1.22 times the sum of their covalent radii plus 0.1 Å, and hollows of different stacking aren't told apart. Wavenumbers are with the slab held still, so by the reduced mass the stretch of a bond to one of its atoms is too low, by up to about half where that atom is much the lighter.", "search": "The learned potential PET-MAD relaxed 112 starts, which were made by docking it at random sites. It then tried 96 changes to the lowest. Another learned potential relaxed 144 more starts. DFT relaxed 5 of the proposed structures.", "known_errors": ["Against 9 binding energies of H, O and small molecules on Ru, Rh and Ir, derived from measurements, the mean absolute error was 0.33 eV (29% of the mean size) in rev-vdW-DF2, 0.49 (43%) in r²SCAN+rVV10, 0.33 (29%) in optB88-vdW and 0.29 (25%) in RPBE. In rev-vdW-DF2, all of them were too strong. RPBE's error is mostly that of NH₃ and two alkanes, which it binds too weakly or not at all. In rev-vdW-DF2, 7 differences between them of over 0.2 eV (0.61 on average) were 25% off, and 100% had the right sign. So rev-vdW-DF2 missed our pass mark (0.2 eV and 25%, with differences under 50% off and 85% right in sign). Trends between faces are barely tested. No measured case had a halogen, a precursor or a large ligand, or was on Mo or a compound.", "A random 75 early fragments were searched again, about three times as hard and from another seed. In rev-vdW-DF2 that found a state over 0.1 eV lower (3% of a mean formation energy) in 6 of them, by at most 0.8 eV. The larger ones among them had had about 50 to 65 starts on PET-MAD, where later ones have 112."], "first_starts_that_became_something_else_on_PET-MAD": {"SiCl2SiCl2* + Cl*": 12, "SiCl3SiCl* + Cl*": 6, "SiCl2SiCl* + 2 Cl*": 6, "SiClSiCl* + 3 Cl*": 1, "others": 1}, "formation_energy_eV": {"reaction": "5 HCl(g) + 2 SiH4(g) → SiCl2SiCl3* + 6.5 H2(g)", "rev-vdW-DF2": -5.44, "r²SCAN+rVV10": -5.69, "optB88-vdW": -5.63, "RPBE": -3.54, "range": "2.15 eV, 42% of their mean size (0.25 eV without RPBE)", "signs": "agree"}, "in_rev-vdW-DF2": {"bonded": "Si to 1 Co; Cl to 1 Co", "bonds_to_the_slab_Å": {"Si2–Co(s)": [2.23], "Cl6–Co(s)": [2.46]}, "own_bonds_Å": {"Cl1–Si2": 2.1, "Si2–Cl3": 2.11, "Si2–Si4": 2.38, "Si4–Cl5": 2.08, "Si4–Cl6": 2.14, "Si4–Cl7": 2.05}, "bader_charge_e": -0.2, "bader_charges_e": {"Cl1": -0.74, "Si2": 1.6, "Cl3": -0.73, "Si4": 1.79, "Cl5": -0.73, "Cl6": -0.69, "Cl7": -0.71}, "work_function_eV": {"clean": 5.09, "with_it": 5.43}, "d_band_centre_of_the_bonded_atoms_when_clean_eV": -1.17, "largest_move_of_a_slab_atom_Å": 0.17, "wavenumbers_cm-1": "17 31 34 53 60 78 99 106 111 120 147 174 191 209 249 332 452 466 479 524 568", "poses_and_their_eV_above_it_on_the_structures_mesh": [["Si to 1 Co; Cl to 1 Co", 0.0], ["Si to 1 Co; Cl to 1 Co", 0.02], ["Si to 1 Co and 1 Si (×2); Cl to 1 Co", 0.08], ["Si to 1 Co and 1 Si; Cl to 1 Co", 0.17]], "structure_Å": "Cl1 0.00 0.00 3.23; Si2 -1.76 -0.69 2.31; Cl3 -3.30 0.29 3.36; Si4 -1.93 -2.81 3.37; Cl5 -3.78 -3.70 3.04; Cl6 -0.52 -4.21 2.58; Cl7 -1.56 -2.84 5.39; Co(s) -1.90 -0.72 0.08; Co(s) -0.67 -4.25 0.12"}, "run_times": ["a search for a fragment's poses with the learned potential PET-MAD (97 atoms): 1,100 s on 16 vCPUs (Intel Xeon).", "relaxations with a learned potential, and not DFT (97 atoms): 16 s on one shared H100.", "rev-vdW-DF2 relaxation of a slab, 6 runs (90 to 97 atoms): 25 to 1,186 s each on 16 vCPUs (AMD EPYC, Intel Xeon).", "rev-vdW-DF2 single point on a slab, with a search for lower electronic states, 3 runs (90 to 97 atoms): 54 to 509 s each on 16 vCPUs (AMD EPYC, Intel Xeon).", "r²SCAN+rVV10 single point on a slab, with a search for lower electronic states, 2 runs (90 to 97 atoms): 163 to 262 s each on 16 vCPUs (AMD EPYC, Intel Xeon).", "optB88-vdW single point on a slab, with a search for lower electronic states, 2 runs (90 to 97 atoms): 86 to 101 s each on 16 vCPUs (AMD EPYC, Intel Xeon).", "RPBE single point on a slab, with a search for lower electronic states, 2 runs (90 to 97 atoms): 46 to 65 s each on 16 vCPUs (AMD EPYC).", "rev-vdW-DF2 force constants of an adsorbate by finite differences in the DFT code, 2 runs (97 atoms): 367 to 4,157 s each on 16 vCPUs (Intel Xeon)."]}